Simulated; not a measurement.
{"formula": "Ba3SrPt2", "space_group": "C2/m", "property": "relaxed structure and formation energy", "method": {"name": "r²SCAN+rVV10", "program": "our DFT code", "known_error": "On layered crystals in our tests, it missed measured formation enthalpies by 0.08 eV per atom and volumes by 1.9% on average. Its competing phases and elements may have used any of our builds. Put on one zero, their energies agreed within 0.13 meV per atom in nine of ten, but about one magnetic run in fifty ended in another state."}, "notes": ["A learned potential took the relaxation's first steps, and DFT finished it. No distortion of lower symmetry was looked for, except any that an order of spins or orbitals brings, so the crystal may be unstable against one.", "The values with spin–orbit coupling rest on a further run, with no atom moved. All the others leave it out. In our tests on six compounds, our DFT code and VASP differed by 0.01 eV per atom on average in the coupling's effect on the formation energy.", "The hull is built from a list of measured and predicted phases of these elements, in the same method. Most of those were relaxed by a learned potential and then loosely by DFT, which in a few left the potential's cell as it was.", "In our tests the cohesive energies of 22 transition metals missed by 0.4 eV per atom on average, and a compound carries its elements' errors in proportion.", "The states at the Fermi level are averaged over about 0.1 eV.", "A label such as Ba1 counts that element's sites, in the structure's order.", "The formation energy is relative to bcc Ba, fcc Sr (ferromagnetic in r²SCAN+rVV10, unlike the real metal; the moments lower that metal by about 8 meV per Sr atom) and fcc Pt.", "Our list of phases has no other structure of this formula, so none was compared."], "values": {"formation_energy_eV_per_atom": -0.656, "energy_above_hull_meV_per_atom": 14, "cohesive_energy_eV_per_atom": 4.13, "band_gap_eV": 0.0, "states_at_fermi_level_per_eV_per_atom": 0.42, "unenhanced_sommerfeld_coefficient_mJ_per_K2_per_mol_of_atoms": 0.98, "density_g_per_cm3": 5.76, "volume_Å3_per_atom": 42.76, "magnetic_order": "none", "formation_energy_with_spin_orbit_eV_per_atom": -0.605, "band_gap_with_spin_orbit_eV": 0.0, "states_at_fermi_level_with_spin_orbit_per_eV_per_atom": 0.43, "dimensions_of_bonding": 2, "is_polar": false, "nearest_neighbours_Å": {"Sr–Pt": 3.04, "Ba–Pt": 3.06}, "neighbours": {"Ba1": "3 Pt (1 at 3.07 and 2 at 3.08 Å)", "Ba2": "3 Pt (2 at 3.09 and 1 at 3.16 Å)", "Ba3": "3 Pt (1 at 3.06 and 2 at 3.12 Å)", "Sr": "3 Pt (2 at 3.04 and 1 at 3.05 Å)", "Pt1": "2 Sr at 3.04 Å and 4 Ba (1 at 3.06, 1 at 3.07 and 2 at 3.12 Å)", "Pt2": "1 Sr at 3.05 Å and 5 Ba (2 at 3.08, 2 at 3.09 and 1 at 3.16 Å)"}, "lowest_mixture_of_other_formulas": [{"formula": "Ba2Pt", "space_group": "R-3m", "share_of_atoms": 0.75, "formation_energy_eV_per_atom": -0.668, "structure_is_from": "Alexandria"}, {"formula": "Sr7Pt3", "space_group": "Pnma", "share_of_atoms": 0.167, "formation_energy_eV_per_atom": -0.628, "structure_is_from": "the Materials Project"}, {"formula": "Sr3Pt2", "space_group": "R-3", "share_of_atoms": 0.083, "formation_energy_eV_per_atom": -0.769, "structure_is_from": "the Materials Project"}], "energy_above_that_mixture_meV_per_atom": 14}, "structure": {"cell": {"a": 19.531, "b": 4.509, "c": 14.825, "beta": 128.19}, "sites": [["Ba", "4i", 0.06, 0, 0.1976], ["Ba", "4i", 0.1852, 0, 0.5523], ["Ba", "4i", 0.3094, 0, 0.9465], ["Sr", "4i", 0.4406, 0, 0.3017], ["Pt", "4i", 0.1238, 0, 0.8707], ["Pt", "4i", 0.375, 0, 0.6245]], "relaxed_in": "r²SCAN+rVV10", "before_relaxation": {"source": "a calculated one from the Alexandria database", "space_group": "C2/m", "cell": {"a": 19.684, "b": 4.601, "c": 14.767, "beta": 127.33}, "sites": [["Ba", "4i", 0.0601, 0, 0.1966], ["Ba", "4i", 0.1859, 0, 0.5544], ["Ba", "4i", 0.3099, 0, 0.9459], ["Sr", "4i", 0.4414, 0, 0.3013], ["Pt", "4i", 0.1236, 0, 0.8697], ["Pt", "4i", 0.3753, 0, 0.6241]]}}, "notes_on_the_results": {"notes": ["The strongest bonds, judged by their lengths, form layers, and the shortest contact between those is Ba–Sr at 4.73 Å.", "The relaxed crystal is itself among the listed phases, one from Alexandria.", "No lower state came from starting with parallel spins."]}, "run_times": {"relaxation_and_ground_state": ["The learned potential PET-MAD, first guess at the structure, which DFT may not use (12 atoms): 18 s on 4 vCPUs (AMD EPYC).", "Our DFT code, r²SCAN+rVV10 single point (12 atoms, 20 k-points, spin-polarised): 57 s on 4 vCPUs (AMD EPYC).", "Our DFT code, r²SCAN+rVV10 single point, 3 runs (12 atoms, 81 k-points, light settings): from 9 s to 15 s (spin-polarised) on 16 vCPUs (AMD EPYC), summing to 37 s.", "Our DFT code, r²SCAN+rVV10 relaxation, 2 runs (12 atoms): 18 s (80 k-points, 5 steps) and 19 s (225 k-points, 2 steps) on 16 vCPUs (AMD EPYC).", "Our DFT code, r²SCAN+rVV10 single point with band energies (12 atoms, 96 k-points, bands at 156 k-points): 21 s on 16 vCPUs (AMD EPYC).", "Our DFT code, r²SCAN+rVV10 single point with density of states (12 atoms, 48 k-points, 384-point k-mesh for the density of states): 20 s on 16 vCPUs (AMD EPYC).", "Our DFT code, r²SCAN+rVV10+SOC single point with density of states (12 atoms, 48 k-points, 384-point k-mesh for the density of states): 77 s on 16 vCPUs (AMD EPYC).", "Together these used 56 vCPU-minutes."]}}